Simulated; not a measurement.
{"formula": "Rb6MgO4", "space_group": "P6_3mc", "property": "spin–orbit splittings at the band edges", "method": {"name": "r²SCAN with spin–orbit coupling", "program": "dft", "known_error": "In our tests on 11 semiconductors with no atom heavier than tellurium, r²SCAN's split-off energies were typically 5% under the measured ones (in Carrier and Wei, arXiv:cond-mat/0403409), while its gaps are usually too narrow, and its spin splittings have had only one test against measurement (Sakano et al., arXiv:1205.3005)."}, "notes": ["The bands, and so the gap, were made self-consistent with spin–orbit coupling, with no atom moved.", "The remaining notes are on the crystal's structure and ground state.", "The gap in r²SCAN is typically 20 to 30% too narrow, by our tests."], "structure": {"cell": {"a": 8.898, "c": 6.888}, "sites": [["Rb", "6c", 0.1436, 0.8564, 0], ["Rb", "6c", 0.4629, 0.5371, 0.3251], ["Mg", "2b", "1/3", "2/3", 0.7229], ["O", "2b", "1/3", "2/3", 0.0156], ["O", "6c", 0.2065, 0.7935, 0.627]], "relaxed_in": "r²SCAN", "starting_structure": "a calculated one from the Alexandria database"}, "values": {"r²SCAN_gap_without_the_coupling_eV": 1.8, "r²SCAN_gap_with_the_coupling_eV": 1.8, "valence_top_at": "Γ", "conduction_bottom_at": "Γ", "valence_spin_splitting_meV": 0, "valence_spin_splitting_coefficient_α_eV_Å": "under 0.05", "conduction_spin_splitting_meV": 0, "conduction_spin_splitting_coefficient_α_eV_Å": "under 0.05"}, "ground_state": {"method": "r²SCAN", "program": "dft", "energy_above_hull_meV_per_atom": 0, "magnetic_order": "none"}, "notes_on_the_results": {"notes": ["Without the coupling, neither edge is a threefold level that lies clear of the other bands, so no split-off energy is given.", "Spins at the valence edge: the band's two branches lie within 1 meV of each other. Near Γ they have no splitting that is linear in k, or one with a coefficient under 0.05 eV Å. The fit gives about 0.012, which is too small to be resolved here.", "Spins at the conduction edge: the band's two branches lie within 1 meV of each other. Near Γ they have no splitting that is linear in k, or one with a coefficient under 0.05 eV Å. The fit gives about 0.006, which is too small to be resolved here."]}, "run_times": {"this_property": ["r²SCAN+SOC single point with band energies (22 atoms, 36 k-points, with a search for the band edges over many further k-points): 3.0 min on 16 vCPUs (Intel Xeon)."]}}